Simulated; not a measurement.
{"formula": "RhSbSe", "space_group": "P2_13", "property": "point defect", "of": {"defect": "Se vacancy"}, "method": {"name": "r²SCAN supercell at one k-point, searched from several starting structures in PBEsol, corrected for its size, and set against HSE06's band edges", "program": "VASP 6.6.1, with our DFT code for the band edges and the permittivity, and pydefect 0.10.1 for the correction", "known_error": "Seven anion vacancies' levels were 0.6 eV from measured ones on average; formation energies were 0.5 eV off for Schottky and Frenkel pairs, nearly all in halides, and a like calculation of neutral oxygen vacancies was 0.8 eV off."}, "caution": "Some of these results are doubtful; see the notes after them.", "values": {"host_band_gap_eV": 1.19, "stable_charges": [2, 1, 0], "transition_levels": [{"charges": "+2/+1", "above_valence_band_eV": 0.34, "below_conduction_band_eV": 0.85}, {"charges": "+1/0", "above_valence_band_eV": 0.4, "below_conduction_band_eV": 0.79}], "formation_energy_with_fermi_level_at_valence_band_top_eV": {"+2": 1.64, "+1": 1.97, "0": 2.38}, "formation_energy_with_fermi_level_in_mid_gap_eV": 2.38, "growth_for_these_energies": {"favours_the_defect": "most", "chemical_potentials_from_elements_at_0_K_eV": {"Se": -0.86}, "in_equilibrium_with": ["solid RhSb from the Materials Project"]}, "opposite_growth": {"chemical_potentials_from_elements_at_0_K_eV": {"Se": -0.18}, "in_equilibrium_with": ["solid RhSbSe₄ from Alexandria"], "adds_to_formation_energy_eV": 0.68}, "unpaired_electrons": {"+2": 0, "+1": 1, "0": 0}, "capture_of_a_carrier": {"charge_before": 1, "captures": "electron", "zero_phonon_line_eV": 0.79, "relaxation_energy_eV": 0.21, "mean_phonon_energy_meV": 11, "huang_rhys_factor": 19.1, "classical_barrier_to_nonradiative_capture_eV": 0.41, "emission_peak_if_radiative_eV": 0.58, "emission_width_at_300_K_eV": 0.25}}, "structure": {"cell": {"a": 6.224}, "sites": [["Rh", "4a", 0.2539, 0.2539, 0.2539], ["Sb", "4a", 0.6271, 0.6271, 0.6271], ["Se", "4a", 0.8713, 0.8713, 0.8713]], "relaxed_in": "r²SCAN", "starting_structure": "a calculated one from the Materials Project"}, "ground_state": {"method": "r²SCAN", "program": "our DFT code", "energy_above_hull_meV_per_atom": 0, "magnetic_order": "none"}, "notes_on_the_results": {"notes": ["Charges from +2 to −2 were calculated, in a supercell of 48 atoms whose images lie 10.8 Å apart. There, at one mean-value k-point, away from Γ, VASP relaxed 14 defect structures with PBEsol, and then, with r²SCAN, the best at each charge that the defect held. A relaxation stops, often at its first step in the second functional, once it is predicted to gain under 4 meV more in the first or 8 meV in the second, and that gain is counted. One that runs out of steps may have up to 50 meV left. The size correction (after Kumagai and Oba) uses a static permittivity of 25.", "Aligned by the mean electrostatic potential, HSE06's valence-band top lies 0.24 eV below r²SCAN's, and its conduction-band bottom 0.07 eV above r²SCAN's, whose gap is 0.89 eV with the supercell's settings. These values leave out spin–orbit coupling, which narrows the ground state's gap by 0.05 eV. Unless it is said below, a deep level stays put while those edges move, so its depth changes by that edge's shift.", "At a charge of 0, its 3 nearest Rh (at first 2.57 Å away) move about 0.05 Å outwards, and its nearest Sb (at first 2.63 Å away) moves about 0.5 Å inwards. At a charge of +1, with one unpaired electron and 37% of the atoms' spin on one Sb and one Rh, its 3 nearest Rh (at first 2.57 Å away) move about 0.1 Å outwards, and its nearest Sb (at first 2.63 Å away) moves about 0.1 Å inwards. At a charge of +2, its 3 nearest Rh (at first 2.57 Å away) move about 0.1 Å outwards, and its nearest Sb (at first 2.63 Å away) moves about 0.1 Å outwards.", "At a charge of +1 the defect can capture an electron from the conduction-band bottom, which frees 0.79 eV. The atoms then move, by 4.4 amu^½ Å in mass-weighted distance, and give 0.21 eV to phonons, so the emission peaks at 0.58 eV. By the forces that set off that motion, the phonons' mean energy is 11 meV, and so the Huang–Rhys factor is 19. That makes the band 0.11 eV wide at half its height in the cold, and 0.25 eV at 300 K. The two states' parabolas cross 0.41 eV up, which is the classical barrier to capture without light. Any error in HSE06's gap passes into these energies. Stiff modes rule the phonons' mean energy, so the Huang–Rhys factor is a lower bound. In our tests in GaN, this method's emission peaks were 0.15 to 0.9 eV too low.", "The charge +1 is stable by only 0.03 eV, which is within this method's error, so it may not be stable at all.", "The remaining notes are on the crystal's structure and ground state.", "Without spin–orbit coupling, a narrow gap in r²SCAN of a compound of Sb, Te, Hg or Tl can be too wide as well as too narrow."]}, "run_times": {"this_property": ["Our DFT code, HSE06 single point with band energies (12 atoms, 54 k-points, bands at 5 k-points): 1.7 min on 16 vCPUs (AMD EPYC).", "Our DFT code, HSE06 single point (12 atoms, 54 k-points): 33 s on 16 vCPUs (AMD EPYC).", "Our DFT code, r²SCAN single point with band energies (12 atoms, 5×5×5 k-mesh, bands at 4 k-points): 10 s on 4 vCPUs (AMD EPYC).", "Our DFT code, r²SCAN DFPT Γ-point phonons, permittivity and Born charges with their ground state (12 atoms, 5×5×5 k-mesh, further k-points of its own for the field's response): 73 s on 16 vCPUs (AMD EPYC).", "pydefect, finite-size charge corrections, 14 runs: 2 to 3 s each on 4 vCPUs, summing to 33 s.", "Its runs, timed or not, include those on the perfect crystal, and any on an element, but not those behind its hull of competing phases."]}}